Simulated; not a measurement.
{"series": "Al(CH3CH(CH2)CH3)3* + TiF4* → Al(CH3CH(CH2)CH3)3F* + TiF3* (CH3CH(CH2)CH3 is isobutyl, C4H9), on the clean faces of conductors", "what_changes": "the face", "about": "These values are gathered from the members' own records, and the series may have further members that aren't given here. A pair of members is compared in the methods that have both. The methods disagree on it if two put it in opposite orders, each by more than any stated margin, and it's otherwise too close to tell if one is within that margin. Signs are counted likewise. A percentage is null where the mean size is within the margin. Agreement between methods doesn't show that they're right.", "quantities": [{"quantity": "the reaction's energy, in eV", "methods_and_checks": ["Plane-wave PAW DFT. rev-vdW-DF2 made the structures and vibrations, from starts that learned potentials proposed, and r²SCAN+rVV10, optB88-vdW and RPBE are single points on those structures. optB88-vdW is close kin to rev-vdW-DF2, so their agreement shows little, and RPBE has no dispersion, so it binds large fragments too weakly. A star marks what is adsorbed. Each fragment is alone in its cell on a clean face, where a film that grows is crowded and rough. Energies are electronic, with no zero-point energy unless they say so. Against 9 binding energies of H, O and small molecules on Ru, Rh and Ir, derived from measurements, the mean absolute error was 0.33 eV (29% of the mean size) in rev-vdW-DF2, 0.49 (43%) in r²SCAN+rVV10, 0.33 (29%) in optB88-vdW and 0.29 (25%) in RPBE. In rev-vdW-DF2, all of them were too strong. RPBE's error is mostly that of NH₃ and two alkanes, which it binds too weakly or not at all. In rev-vdW-DF2, 7 differences between them of over 0.2 eV (0.61 on average) were 25% off, and 100% had the right sign. So rev-vdW-DF2 missed our pass mark (0.2 eV and 25%, with differences under 50% off and 85% right in sign). Trends between faces are barely tested. No measured case had a halogen, a precursor or a large ligand, or was on Mo or a compound. In all 26 whole reactions that were checked against tabulated enthalpies (of metal halides, carbonyls and RuO₄), all four methods put the way from the gaseous precursor to the film too far uphill, by a mean 1.6 to 1.9 eV a molecule (47% to 57% of the mean size). Their spread doesn't show this error, and how it's shared among the steps is unknown."], "members": [{"member": "Al₃Ti(110)", "note": "TiF3* has a moment in r²SCAN+rVV10 that differs from rev-vdW-DF2's by over 2 μB, so that energy may include the slab's own magnetism.", "rev-vdW-DF2": 0.33, "r²SCAN+rVV10": 0.26, "optB88-vdW": 0.19, "RPBE": 0.09}, {"member": "γ-TiAl(110)", "note": "TiF3* has a moment, but r²SCAN+rVV10 would make the whole slab a magnet. So that method ran without spin, and its energy includes rev-vdW-DF2's change with spin, of -0.01 eV. TiF3* has a moment in RPBE that differs from rev-vdW-DF2's by over 2 μB, so that energy may include the slab's own magnetism.", "rev-vdW-DF2": 0.25, "r²SCAN+rVV10": 0.44, "optB88-vdW": 0.08, "RPBE": -0.01}]}, {"quantity": "the barrier, as the rise from the reactants to the highest of them, the top and the products, in eV"}]}